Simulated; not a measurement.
{"material": "amorphous SiO₂/largely crystalline HfO₂ with an oxide layer of 75% Tc and 25% Na", "family": "dipole layers between amorphous silica and largely crystalline hafnia", "design": {"dopant": "Na", "codopant": "Tc", "share": 75}, "added_cations_1e14_per_cm2": {"Na": 1.81, "Tc": 5.44}, "method": "Learned potentials made this structure. NEP89 quenched the two films, and PET-MAD relaxed them, and then, with every mass set to 25 u, melted the middle of the stack at 5000 K, held it at 3200 K for 4.5 ps, cooled it to 1400 K in 9 ps and then to 100 K, and relaxed it. r²SCAN at 500 eV (PAW, Γ point, dipole correction) then relaxed it for up to 12 steps, towards 0.12 eV/Å. Atoms tagged 0 stayed where the potentials put them, and those tagged 2 moved as one body. The undoped stacks' and crystalline oxides' values were calculated beforehand in the DFT code, with the same PAW files. A threshold shift is the vacuum step of a blank, which is the same stack with a layer of HfO₂, less this stack's. In trials with Tc alone, no chain of bonds joined the silica to the hafnia in 8 of 11 cells. The shift of such a cell is that of two separate faces with the oxide between them, and not of a bonded gate stack.", "check_against_measurements": "This method missed its check: for six elements, differences between mean shifts were 0.32 V off, where 0.25 was allowed and predicting no change gives 0.44. That supports a large change's direction, and not its size. The other quantities are unchecked. No measured shift was compared for Na. No measured shift was compared for Tc.", "limits": "There is no silicon channel, gate metal or fixed charge, and the layer was put at the interface by hand. The potentials have no explicit long-range electrostatics. PET-MAD's energies favour large dipoles more than r²SCAN's do, so it probably exaggerates differences between layers. The slab's free faces can set its gap. The melt's height is fixed by an assumed volume for each oxide, which the added thickness mostly repeats.", "note": "This is one small glass. Its step scatters from glass to glass by 0.6 to 1.2 V, depending on the layer, so only the mean of many is a prediction. A state's shares are as the DFT code divides it among the atoms, and another division would give other shares.", "zero_of_the_shifts": "The blank only adds HfO₂ to HfO₂, which should shift nothing, yet its vacuum step lies 0.26 ± 0.05 V from that of the stack with no layer, for an unknown cause. So the zero of these shifts is unsure by about that much, and those from the blank were mostly more negative than the measured ones.", "r2SCAN": {"vacuum_step_hafnia_less_silica_eV": -1.243, "slab_gap_eV": 0.762, "highest_filled_state_shares": {"Si": 0.0, "O": 0.4, "Hf": 0.01, "Tc": 0.58, "Na": 0.0}, "lowest_empty_state_shares": {"Si": 0.0, "O": 0.41, "Hf": 0.01, "Tc": 0.57, "Na": 0.01}, "threshold_shift_V": -0.383, "largest_force_left_eV_per_angstrom": 0.196, "dopants": {"Na": {"effective_coordination_number": 3.88, "oxygen_bond_angstrom": 2.406, "share_of_its_oxygens_on_Si": 0.0, "share_of_its_oxygens_on_Hf": 0.5}, "Tc": {"effective_coordination_number": 3.88, "oxygen_bond_angstrom": 1.735, "share_of_its_oxygens_on_Si": 0.0, "share_of_its_oxygens_on_Hf": 0.35}}, "Si_O_Si_bridges": 47, "oxygens_on_one_Si": 2, "O_O_bonds": 1}, "structure_from_the_learned_potentials": {"cell_angstrom": [10.5, 10.5, 31.0], "elements": "Si Si O O Si O O Si O Si Si Si O O O O Si Si O O O O Si O O O O O Si O Si O O O O O Si O Si O Si O O O O O O O O O Si O Si Si Si Si O Si O O O O O Si Si O O O O O O Si O O O O O O Hf O O O O O Hf O O Hf O Hf O O Hf O O O Hf Hf O Hf Hf O O Hf O O O O Hf Hf O Hf Hf Hf O O O O Hf O O O O O O O Hf O Hf Hf O O Hf O O O O Hf Hf Hf O Hf O O O O O O Tc O O O O O O O O O O Tc Tc Tc O O Tc O Na O O Na O O Tc O", "tags": "100111101110010111010010101001011010100111000111111010001110000100111010112212212112222221111121121222211212222121211112221111112122212121211122111111111111111111111111111111", "positions_angstrom": [[7.087, 4.21, 11.902], [10.06, 7.42, 6.138], [2.42, 7.739, 7.276], [3.508, 8.185, 9.649], [10.171, 0.816, 12.269], [0.682, 3.448, 9.312], [5.514, 6.394, 9.687], [6.4, 3.985, 6.684], [5.402, 10.283, 10.339], [2.327, 1.319, 11.83], [7.409, 1.272, 12.361], [7.18, 6.887, 5.831], [9.618, 8.591, 7.189], [3.815, 0.924, 12.259], [2.889, 2.609, 8.2], [0.622, 9.168, 9.406], [0.696, 3.344, 10.923], [7.662, 4.917, 9.304], [6.654, 5.325, 5.741], [0.322, 4.788, 11.543], [2.307, 5.9, 5.48], [6.117, 7.909, 5.101], [4.712, 5.437, 10.804], [0.992, 3.598, 6.674], [4.138, 4.242, 9.864], [8.722, 7.001, 5.272], [6.962, 6.349, 9.755], [6.251, 1.048, 8.248], [8.091, 9.01, 7.554], [5.645, 4.945, 12.033], [3.432, 8.661, 8.126], [1.987, 0.594, 10.42], [10.036, 9.849, 11.615], [0.709, 1.144, 8.121], [7.174, 3.774, 10.336], [4.889, 4.062, 7.254], [9.56, 5.731, 11.164], [2.571, 5.163, 7.955], [4.986, 8.916, 5.726], [1.764, 8.307, 11.63], [1.48, 0.002, 9.0], [10.142, 2.148, 11.307], [0.806, 8.001, 5.234], [0.138, 6.085, 6.898], [6.625, 2.439, 6.103], [6.222, 0.24, 12.803], [7.568, 1.066, 10.736], [8.329, 5.258, 12.159], [1.176, 0.864, 12.922], [9.172, 5.357, 9.623], [3.281, 7.929, 11.223], [2.778, 10.134, 8.119], [0.331, 8.628, 10.932], [1.266, 2.675, 8.009], [3.678, 4.028, 8.32], [6.469, 0.862, 6.623], [3.546, 6.349, 11.449], [4.937, 10.298, 11.9], [7.088, 2.826, 12.73], [7.447, 4.266, 7.883], [7.717, 10.283, 6.567], [4.834, 8.659, 7.332], [3.55, 8.438, 5.039], [6.762, 0.246, 9.58], [1.484, 5.181, 6.729], [7.299, 7.582, 7.317], [2.131, 2.909, 11.568], [7.741, 9.542, 9.053], [8.805, 0.935, 13.137], [5.354, 0.035, 5.698], [4.294, 8.828, 12.135], [2.321, 7.546, 5.661], [5.22, 7.873, 22.107], [10.446, 0.912, 22.081], [3.769, 4.379, 25.91], [6.214, 7.873, 25.958], [5.236, 0.98, 21.86], [6.534, 6.122, 24.145], [7.651, 0.874, 24.425], [7.77, 2.633, 20.371], [3.813, 6.118, 23.949], [2.893, 6.215, 20.155], [2.683, 0.837, 22.3], [9.068, 9.621, 23.948], [7.652, 4.373, 24.431], [9.022, 7.874, 25.906], [3.768, 0.874, 25.9], [2.403, 7.871, 24.427], [6.209, 0.869, 25.95], [1.372, 4.272, 20.62], [5.386, 2.036, 19.403], [1.662, 6.34, 16.548], [9.384, 9.629, 21.875], [2.707, 4.439, 22.246], [9.016, 0.876, 25.902], [7.936, 7.862, 22.312], [1.406, 7.93, 20.668], [10.316, 6.121, 25.534], [2.708, 7.812, 22.249], [2.403, 4.373, 24.432], [5.068, 9.619, 25.529], [6.533, 2.624, 24.143], [1.288, 9.622, 24.147], [6.858, 4.565, 20.378], [0.287, 9.622, 20.347], [6.213, 4.368, 25.961], [10.436, 4.316, 22.109], [9.062, 2.627, 23.949], [5.065, 6.12, 25.537], [2.399, 0.873, 24.43], [3.812, 2.629, 23.951], [9.396, 6.119, 21.865], [7.654, 7.871, 24.431], [4.011, 2.595, 21.868], [1.284, 6.121, 24.14], [7.92, 0.842, 22.255], [1.47, 0.871, 18.475], [10.47, 7.892, 22.151], [9.258, 2.63, 21.81], [9.02, 4.379, 25.907], [3.816, 9.619, 23.945], [1.282, 2.622, 24.14], [0.176, 2.628, 20.262], [1.471, 9.574, 16.317], [2.712, 2.59, 20.389], [0.392, 6.116, 20.43], [1.4, 0.878, 20.617], [7.478, 6.539, 16.413], [10.315, 9.621, 25.536], [4.148, 6.112, 21.776], [0.964, 7.869, 25.957], [0.959, 0.873, 25.959], [5.065, 2.622, 25.536], [5.221, 4.186, 21.607], [0.963, 4.369, 25.957], [7.918, 4.436, 22.229], [3.772, 7.872, 25.899], [4.123, 9.639, 21.816], [10.314, 2.622, 25.534], [6.715, 7.878, 20.666], [8.63, 4.079, 16.058], [6.792, 0.76, 20.499], [6.539, 9.62, 24.137], [9.062, 6.124, 23.949], [9.742, 0.679, 16.78], [10.093, 7.743, 15.46], [5.944, 4.567, 15.504], [7.367, 0.394, 18.35], [7.204, 4.885, 16.564], [6.827, 8.182, 18.404], [1.496, 1.938, 15.905], [6.804, 4.499, 18.288], [9.829, 6.101, 17.675], [9.928, 7.299, 11.147], [4.229, 0.571, 17.226], [5.568, 6.22, 20.269], [9.578, 8.765, 17.945], [6.357, 2.216, 16.668], [8.052, 9.565, 20.37], [4.995, 2.046, 17.646], [0.936, 0.627, 16.833], [2.647, 6.1, 18.172], [3.955, 3.322, 17.305], [4.21, 6.343, 17.647], [7.903, 9.356, 17.717], [1.76, 4.548, 18.515], [3.948, 9.196, 18.387], [2.784, 9.628, 20.34], [1.652, 7.722, 18.465], [0.368, 4.01, 16.667], [5.514, 9.567, 20.249], [8.087, 6.203, 20.311], [0.187, 7.389, 16.982], [7.577, 9.386, 16.089]]}, "structure_after_r2SCAN": {"cell_angstrom": [10.5, 10.5, 31.0], "elements": "Si Si O O Si O O Si O Si Si Si O O O O Si Si O O O O Si O O O O O Si O Si O O O O O Si O Si O Si O O O O O O O O O Si O Si Si Si Si O Si O O O O O Si Si O O O O O O Si O O O O O O Hf O O O O O Hf O O Hf O Hf O O Hf O O O Hf Hf O Hf Hf O O Hf O O O O Hf Hf O Hf Hf Hf O O O O Hf O O O O O O O Hf O Hf Hf O O Hf O O O O Hf Hf Hf O Hf O O O O O O Tc O O O O O O O O O O Tc Tc Tc O O Tc O Na O O Na O O Tc O", "tags": "100111101110010111010010101001011010100111000111111010001110000100111010112212212112222221111121121222211212222121211112221111112122212121211122111111111111111111111111111111", "positions_angstrom": [[7.087, 4.212, 11.92], [10.06, 7.42, 6.138], [2.42, 7.739, 7.276], [3.519, 8.182, 9.645], [10.169, 0.821, 12.26], [0.699, 3.455, 9.315], [5.513, 6.372, 9.665], [6.4, 3.985, 6.684], [5.401, 10.283, 10.334], [2.332, 1.317, 11.827], [7.404, 1.265, 12.352], [7.18, 6.887, 5.831], [9.618, 8.591, 7.189], [3.817, 0.912, 12.248], [2.889, 2.609, 8.2], [0.622, 9.173, 9.407], [0.706, 3.349, 10.923], [7.667, 4.909, 9.309], [6.654, 5.325, 5.741], [0.337, 4.797, 11.543], [2.307, 5.9, 5.48], [6.117, 7.909, 5.101], [4.712, 5.432, 10.797], [0.992, 3.598, 6.674], [4.133, 4.235, 9.865], [8.722, 7.001, 5.272], [6.959, 6.346, 9.748], [6.251, 1.048, 8.248], [8.091, 9.01, 7.554], [5.649, 4.96, 12.024], [3.432, 8.661, 8.126], [1.986, 0.602, 10.417], [10.045, 9.851, 11.615], [0.709, 1.144, 8.121], [7.177, 3.78, 10.347], [4.889, 4.062, 7.254], [9.567, 5.732, 11.159], [2.571, 5.163, 7.955], [4.986, 8.916, 5.726], [1.77, 8.308, 11.619], [1.48, 0.004, 9.0], [10.152, 2.156, 11.303], [0.806, 8.001, 5.234], [0.138, 6.085, 6.898], [6.625, 2.439, 6.103], [6.228, 0.222, 12.798], [7.573, 1.059, 10.728], [8.345, 5.248, 12.153], [1.176, 0.866, 12.92], [9.178, 5.352, 9.62], [3.286, 7.926, 11.218], [2.778, 10.134, 8.119], [0.335, 8.629, 10.931], [1.266, 2.675, 8.009], [3.678, 4.028, 8.32], [6.469, 0.862, 6.623], [3.544, 6.344, 11.441], [4.943, 10.29, 11.894], [7.058, 2.81, 12.714], [7.447, 4.266, 7.883], [7.717, 10.283, 6.567], [4.834, 8.659, 7.332], [3.55, 8.438, 5.039], [6.762, 0.243, 9.577], [1.484, 5.181, 6.729], [7.299, 7.582, 7.317], [2.134, 2.911, 11.581], [7.74, 9.539, 9.052], [8.806, 0.952, 13.118], [5.354, 0.035, 5.698], [4.301, 8.82, 12.132], [2.321, 7.546, 5.661], [6.14, 8.261, 21.367], [11.371, 1.296, 21.331], [4.708, 4.766, 25.158], [7.153, 8.26, 25.206], [6.152, 1.382, 21.096], [7.473, 6.508, 23.393], [8.59, 1.261, 23.673], [8.685, 3.016, 19.614], [4.752, 6.505, 23.197], [3.81, 6.546, 19.398], [3.605, 1.229, 21.547], [10.007, 10.008, 23.196], [8.59, 4.76, 23.679], [9.961, 8.261, 25.154], [4.707, 1.261, 25.148], [3.341, 8.258, 23.675], [7.148, 1.256, 25.198], [2.295, 4.658, 19.834], [6.294, 2.42, 18.605], [2.64, 6.815, 15.764], [10.293, 10.018, 21.108], [3.63, 4.82, 21.489], [9.954, 1.263, 25.15], [8.87, 8.256, 21.564], [2.318, 8.325, 19.906], [11.255, 6.508, 24.782], [3.634, 8.194, 21.484], [3.341, 4.76, 23.68], [6.006, 10.006, 24.777], [7.472, 3.011, 23.391], [2.227, 10.009, 23.395], [7.78, 4.95, 19.647], [1.188, 10.01, 19.573], [7.152, 4.756, 25.209], [11.36, 4.703, 21.334], [10.0, 3.014, 23.197], [6.004, 6.507, 24.785], [3.338, 1.26, 23.678], [4.751, 3.016, 23.199], [10.33, 6.511, 21.108], [8.593, 8.258, 23.679], [4.913, 2.988, 21.116], [2.222, 6.508, 23.388], [8.842, 1.23, 21.497], [2.349, 1.26, 17.692], [11.398, 8.292, 21.393], [10.184, 3.016, 21.047], [9.959, 4.766, 25.155], [4.754, 10.006, 23.193], [2.221, 3.009, 23.388], [1.089, 3.005, 19.502], [2.156, 9.854, 15.63], [3.624, 2.967, 19.624], [1.314, 6.518, 19.682], [2.305, 1.265, 19.868], [8.471, 6.958, 15.705], [11.254, 10.008, 24.784], [5.064, 6.493, 21.027], [1.903, 8.256, 25.205], [1.897, 1.26, 25.207], [6.003, 3.009, 24.784], [6.14, 4.557, 20.852], [1.902, 4.756, 25.205], [8.842, 4.819, 21.478], [4.71, 8.259, 25.147], [5.038, 10.032, 21.064], [11.252, 3.009, 24.782], [7.628, 8.266, 19.935], [9.708, 4.517, 15.432], [7.698, 1.153, 19.744], [7.477, 10.007, 23.385], [10.0, 6.511, 23.197], [10.689, 1.38, 15.94], [11.086, 7.994, 14.506], [7.027, 4.91, 14.757], [8.192, 0.744, 17.56], [8.243, 5.295, 15.854], [7.634, 8.518, 17.682], [2.642, 2.154, 15.097], [7.771, 4.883, 17.536], [10.813, 6.788, 17.01], [9.929, 7.302, 11.138], [5.087, 0.853, 16.517], [6.483, 6.601, 19.539], [10.311, 9.308, 16.896], [7.188, 2.505, 15.873], [8.945, 9.959, 19.614], [5.839, 2.354, 16.865], [1.828, 1.017, 16.055], [3.549, 6.515, 17.418], [4.783, 3.612, 16.509], [5.129, 6.6, 16.917], [8.597, 9.708, 16.868], [2.612, 4.963, 17.744], [4.895, 9.478, 17.688], [3.694, 10.025, 19.593], [2.637, 8.152, 17.713], [1.534, 4.431, 15.739], [6.417, 9.956, 19.512], [9.002, 6.586, 19.575], [1.154, 7.912, 16.082], [8.073, 9.75, 15.296]]}, "run_times": ["melt and quench of 2 cells with the learned potential PET-MAD, 64 runs (174 atoms): 2,402 to 5,936 s each on 4 vCPUs (AMD EPYC, Intel Xeon).", "r²SCAN relaxation, 128 runs (174 atoms): 200 to 1,229 s each on 16 vCPUs (AMD EPYC, Intel Xeon).", "HSE06 single point, 3 runs (174 atoms): 1,116 to 1,695 s each on 16 vCPUs (Intel Xeon)."]}